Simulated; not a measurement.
{"material": "Cmcm LaRh(010) on Pnma TiSi(110)", "family": "joints between two conductors", "design": {"substrate": "TiSi", "film": "LaRh", "fit": 1}, "method": "One abrupt interface between two stoichiometric slabs in vacuum, at 0 K, with the film strained to the substrate. Indices are on the axes of each space group's standard setting. Each crystal was relaxed beforehand in r²SCAN+rVV10 in VASP. The learned potential PET-MAD ranked its faces and endings, and with D3 chose the arrangement, and but for magnetic metals and some other magnets set the film's thinning and inner displacements and each slab's far face, which DFT holds as they are. r²SCAN+rVV10 in our DFT code (PAW, 480 eV, dipole correction) relaxed up to 6 Å on each side of the interface, and the same atoms of each slab alone, for up to three pairs of endings. The values are those of the pair with the highest work of separation less the cost of its two cuts, which is the potential's less what the bare slabs gain in DFT.", "check_against_measurements": {"summary": "The works were compared with published values for 30 pairs. The 6 pairs of solid elements, whose values rest on estimated surface energies, were 0.27 J/m² off (root mean square), but the 24 of a metal on a carbide, nitride or boride, mostly measured as liquid drops and then raised by 28% (the median by which the solid metals' calculated surface energies exceed their liquids' measured surface tensions), were 1.3 J/m² too high on average, and their differences hardly beat predicting none (1.15 against 1.26 J/m²). The work functions of 41 faces, nearly all of elements, were 0.31 eV off, and 0.11 eV too low on average. Works between other compounds, and the distance, are unchecked. About a fifth of the library was added after this comparison: most of its magnets, ordered alloys and semimetals, every crystal of over 24 atoms, and those with Pr, Nd or a noble gas.", "properties": {"work of separation": {"bar": "missed, with an error in a change of 1.18 J/m², against a bar of 0.45 and 1.44 for predicting no change", "least_change_taken_as_resolved": "1.45 J/m²"}, "contact potential": {"bar": "missed, with an error in a change of 0.41 eV, against a bar of 0.30 and 0.82 for predicting no change", "least_change_taken_as_resolved": "0.45 eV"}}}, "warnings": ["Nothing tests how far the two crystals would react in time, or whether this interface could be grown. Other faces, endings or oxygen contents can give very different values."], "caution": "Some of these results are doubtful; see the notes after them.", "substrate": {"formula": "TiSi", "space_group": "Pnma", "lattice_lengths_A": [6.5, 3.627, 4.988], "face": "(110)", "cells_in_the_ending": 1, "outer_planes_before_relaxing": "Ti, Si₂ at 0.6 Å, Ti at 1.1 Å, Ti at 1.6 Å", "on_the_relaxed_bare_face": "each element's outermost atom lies at a depth of 0.0 Å for Ti and 0.1 Å for Si", "bare_work_function_eV": 4.11}, "film": {"formula": "LaRh", "space_group": "Cmcm", "lattice_lengths_A": [3.966, 11.513, 4.098], "face": "(010)", "cells_in_the_ending": 1, "outer_planes_before_relaxing": "La, Rh at 0.6 Å, Rh at 2.6 Å", "on_the_relaxed_bare_face": "each element's outermost atom lies at a depth of 0.0 Å for La and 0.7 Å for Rh", "note": "The lattice lengths are the unstrained crystal's, and the bare levels the strained film's.", "bare_work_function_eV": 2.73}, "fit": "7 cells of LaRh(010) on 3 of TiSi(110), with [10-2] along [1-11], in 111.4 Å² and 152 atoms; the film is strained by +2.4% and −4.4% in the plane and +1.7% along its normal", "values": {"work_of_separation_J_per_m2": 2.02, "shortest_distance_across_A": 2.38, "contact_potential_eV": -1.38}, "standard_errors": {}, "definitions": {"work_of_separation_J_per_m2": "The energy to part the interface into two relaxed slabs, with the film still strained.", "shortest_distance_across_A": "The shortest distance between an atom of the substrate and one of the film.", "contact_potential_eV": "The film's work function less the substrate's, on the bare faces that join."}, "search": ["the learned potential PET-MAD, with D3's dispersion, relaxed 32 placings of 2 pairs of endings, and has a work of separation of 2.39 J/m² for this one", "TiSi ends, before relaxing and in one cell of its face, in Ti, Si₂ at 0.6 Å, Ti at 1.1 Å, Ti at 1.6 Å", "LaRh ends, before relaxing and in one cell of its face, in La, Rh at 0.6 Å, Rh at 2.6 Å"], "other_endings": ["in the same DFT with TiSi ending in Si, Ti at 0.4 Å, Ti at 0.9 Å, Si₂ at 1.4 Å (the cut goes through a plane of Si₂, and leaves it partly filled, with Si), which ranks 0.32 J/m² behind: contact potential −1.64 eV and work of separation 1.77 J/m², with a bare work function of 4.37 eV for TiSi and Rh–Si nearest across (its joined cell's furthest atom, of Rh, moved 1.72 Å; less sure, for a rearranged joined cell)"], "bonding": "shortest distance across 2.38 Å (Rh–Ti, the film's atom first); contacts within 1.17 times their covalent radii and 0.7 Å of both atoms' shortest: Rh–Ti 4.5 per nm² at 2.38–3.00 Å, Rh–Si 7.2 per nm² at 2.40–2.74 Å, La–Ti 8.1 per nm² at 2.79–3.75 Å, La–Si 7.2 per nm² at 3.10–3.69 Å", "structure": {"cell_A": [[4.988, 7.443, 0.0], [-9.976, 7.443, 0.0], [0.0, 0.0, 35.84]], "symbols": "Ti Si Si Ti Ti Si Si Ti Ti Si Si Ti Ti Si Si Ti Ti Si Si Ti Ti Si Si Ti Ti Si Si Ti Ti Si Si Ti Ti Si Si Ti Ti Si Si Ti Ti Si Si Ti Ti Si Si Ti Ti Si Si Ti Ti Si Si Ti Ti Si Si Ti Ti Si Si Ti Ti Si Si Ti Ti Si Si Ti Ti Si Si Ti Ti Si Si Ti Ti Si Si Ti Ti Si Si Ti Ti Si Si Ti Ti Si Si Ti La Rh Rh La La Rh Rh La La Rh Rh La La Rh Rh La La Rh Rh La La Rh Rh La La Rh Rh La La Rh Rh La La Rh Rh La La Rh Rh La La Rh Rh La La Rh Rh La La Rh Rh La La Rh Rh La", "substrate_atoms": 96, "positions_from_the_learned_potential_A": [[-3.04, 13.09, 6.74], [-5.54, 4.84, 6.81], [-3.21, 8.12, 7.03], [-5.61, 7.33, 7.69], [-4.35, 10.23, 8.11], [-1.81, 9.53, 8.28], [-4.31, 12.67, 8.8], [-1.87, 11.93, 9.17], [-8.13, 7.37, 9.62], [-5.73, 6.61, 10.08], [-3.18, 9.8, 10.31], [-0.63, 9.07, 10.72], [-4.35, 11.92, 11.22], [-1.77, 11.18, 11.62], [-9.25, 6.94, 11.89], [-6.84, 6.19, 12.31], [-3.13, 9.07, 12.78], [-0.73, 8.31, 13.19], [-3.23, 11.51, 13.47], [-0.64, 10.77, 13.86], [-4.36, 13.64, 14.36], [-6.81, 5.45, 14.72], [-4.24, 8.66, 14.97], [-1.85, 7.88, 15.5], [-3.15, 10.76, 15.93], [-0.71, 10.01, 16.32], [-3.21, 13.18, 16.72], [-5.59, 5.01, 16.83], [-4.36, 7.89, 17.28], [-6.71, 7.0, 18.12], [-4.54, 10.32, 18.39], [-2.07, 9.61, 18.42], [1.95, 5.65, 6.74], [-5.54, 12.28, 6.81], [-8.19, 8.12, 7.03], [4.37, 7.33, 7.69], [0.64, 2.79, 8.11], [-6.79, 9.53, 8.28], [0.68, 5.23, 8.8], [-6.86, 11.93, 9.17], [1.85, 7.37, 9.62], [4.24, 6.61, 10.08], [-8.17, 9.8, 10.31], [-5.62, 9.07, 10.72], [0.64, 4.47, 11.22], [-6.76, 11.18, 11.62], [0.72, 6.94, 11.89], [3.13, 6.19, 12.31], [-8.12, 9.07, 12.78], [-5.72, 8.31, 13.18], [1.78, 4.09, 13.47], [-5.63, 10.78, 13.84], [0.66, 6.2, 14.38], [3.2, 5.46, 14.79], [0.75, 1.21, 15.02], [-6.83, 7.85, 15.51], [1.87, 3.35, 15.9], [-5.66, 10.03, 16.25], [1.82, 5.76, 16.8], [-5.62, 12.42, 17.0], [-9.32, 7.95, 17.43], [3.29, 7.05, 18.2], [0.62, 3.08, 18.27], [-7.0, 9.4, 18.2], [-3.04, 5.65, 6.74], [-0.55, 4.84, 6.81], [1.78, 8.12, 7.03], [-0.62, 7.33, 7.69], [0.64, 10.23, 8.11], [-1.81, 2.09, 8.28], [-4.31, 5.23, 8.8], [-1.87, 4.49, 9.17], [-3.14, 7.37, 9.62], [-0.75, 6.61, 10.08], [1.8, 9.8, 10.31], [-0.63, 1.62, 10.72], [-4.35, 4.47, 11.22], [-1.77, 3.74, 11.62], [-4.27, 6.94, 11.89], [-1.85, 6.19, 12.31], [1.85, 9.07, 12.78], [-0.73, 0.87, 13.2], [-3.21, 4.07, 13.49], [-0.62, 3.34, 13.86], [-4.34, 6.19, 14.35], [-1.77, 5.45, 14.77], [0.74, 8.66, 15.0], [3.15, 7.89, 15.54], [-3.13, 3.32, 15.95], [-0.67, 2.63, 16.29], [-3.14, 5.73, 16.75], [-0.61, 5.07, 16.99], [0.67, 8.0, 17.36], [-1.74, 7.14, 18.1], [0.55, 10.43, 18.35], [-1.96, 2.13, 18.31], [-7.57, 8.25, 29.1], [-6.86, 10.91, 28.51], [-6.51, 6.66, 26.5], [-5.8, 9.32, 25.97], [-6.51, 6.65, 23.36], [-5.92, 9.32, 22.73], [-7.52, 8.12, 20.34], [-6.98, 11.16, 20.43], [0.26, 4.0, 29.1], [0.98, 6.65, 28.51], [1.33, 2.41, 26.5], [2.04, 5.07, 25.97], [1.3, 2.42, 23.44], [1.86, 5.13, 22.65], [-0.04, 4.07, 20.32], [0.77, 6.76, 20.21], [3.83, 6.13, 29.1], [-0.44, 1.34, 28.51], [-5.08, 11.98, 26.5], [-9.36, 7.19, 25.97], [-5.26, 11.99, 23.42], [-9.31, 7.03, 22.77], [3.72, 6.24, 20.42], [-0.25, 1.32, 20.67], [-1.87, 7.19, 29.1], [-1.16, 9.84, 28.51], [-0.81, 5.6, 26.5], [-0.1, 8.26, 25.97], [-0.86, 5.59, 23.34], [-0.15, 8.18, 22.8], [-1.95, 7.79, 20.44], [-0.83, 10.48, 21.12], [1.69, 9.32, 29.1], [-2.58, 4.53, 28.51], [2.76, 7.73, 26.5], [-1.52, 2.94, 25.97], [2.72, 7.74, 23.34], [-1.71, 3.0, 22.66], [1.71, 9.49, 20.4], [-2.65, 4.89, 20.07], [-4.01, 10.38, 29.1], [-3.29, 13.03, 28.51], [-2.94, 8.79, 26.5], [-2.24, 11.45, 25.97], [-2.97, 8.77, 23.45], [-2.52, 11.6, 22.99], [-3.74, 10.27, 20.73], [-3.5, 12.83, 20.03], [-5.44, 5.06, 29.1], [-4.72, 7.72, 28.51], [-4.37, 3.47, 26.5], [-3.66, 6.13, 25.97], [-4.22, 3.48, 23.71], [-3.64, 6.07, 22.8], [-5.54, 5.08, 19.21], [-4.75, 7.74, 20.45]], "relaxed_positions_A": [[-3.04, 13.09, 6.74], [-5.54, 4.84, 6.81], [-3.21, 8.12, 7.03], [-5.61, 7.33, 7.69], [-4.35, 10.23, 8.11], [-1.81, 9.53, 8.28], [-4.31, 12.67, 8.8], [-1.87, 11.93, 9.17], [-8.13, 7.37, 9.62], [-5.73, 6.61, 10.08], [-3.18, 9.8, 10.31], [-0.63, 9.07, 10.72], [-4.35, 11.92, 11.22], [-1.77, 11.18, 11.62], [-9.25, 6.94, 11.89], [-6.84, 6.19, 12.31], [-3.13, 9.07, 12.78], [-0.72, 8.31, 13.19], [-3.23, 11.53, 13.48], [-0.64, 10.78, 13.87], [-4.36, 13.66, 14.39], [-6.81, 5.46, 14.73], [-4.24, 8.69, 14.99], [-1.84, 7.93, 15.5], [-3.14, 10.79, 15.96], [-0.69, 10.05, 16.33], [-3.18, 13.22, 16.75], [-5.57, 5.06, 16.83], [-4.34, 7.95, 17.34], [-6.68, 7.04, 18.14], [-4.51, 10.36, 18.43], [-2.03, 9.67, 18.45], [1.95, 5.65, 6.74], [-5.54, 12.28, 6.81], [-8.19, 8.12, 7.03], [4.37, 7.33, 7.69], [0.64, 2.79, 8.11], [-6.79, 9.53, 8.28], [0.68, 5.23, 8.8], [-6.86, 11.93, 9.17], [1.85, 7.37, 9.62], [4.24, 6.61, 10.08], [-8.17, 9.8, 10.31], [-5.62, 9.07, 10.72], [0.64, 4.47, 11.22], [-6.76, 11.18, 11.62], [0.72, 6.94, 11.89], [3.13, 6.19, 12.31], [-8.12, 9.07, 12.78], [-5.71, 8.31, 13.19], [1.78, 4.11, 13.49], [-5.63, 10.79, 13.87], [0.65, 6.22, 14.4], [3.21, 5.48, 14.81], [0.75, 1.25, 15.03], [-6.82, 7.88, 15.52], [1.89, 3.38, 15.95], [-5.65, 10.05, 16.28], [1.84, 5.81, 16.84], [-5.59, 12.46, 17.02], [-9.27, 8.0, 17.46], [3.34, 7.09, 18.22], [0.66, 3.13, 18.28], [-6.94, 9.43, 18.28], [-3.04, 5.65, 6.74], [-0.55, 4.84, 6.81], [1.78, 8.12, 7.03], [-0.62, 7.33, 7.69], [0.64, 10.23, 8.11], [-1.81, 2.09, 8.28], [-4.31, 5.23, 8.8], [-1.87, 4.49, 9.17], [-3.14, 7.37, 9.62], [-0.75, 6.61, 10.08], [1.8, 9.8, 10.31], [-0.63, 1.62, 10.72], [-4.35, 4.47, 11.22], [-1.77, 3.74, 11.62], [-4.27, 6.94, 11.89], [-1.85, 6.19, 12.31], [1.85, 9.07, 12.78], [-0.72, 0.87, 13.21], [-3.21, 4.09, 13.5], [-0.63, 3.35, 13.88], [-4.35, 6.21, 14.38], [-1.78, 5.47, 14.79], [0.74, 8.7, 15.01], [3.14, 7.93, 15.54], [-3.1, 3.35, 15.99], [-0.64, 2.64, 16.32], [-3.13, 5.79, 16.78], [-0.59, 5.11, 17.01], [0.7, 8.05, 17.39], [-1.7, 7.2, 18.1], [0.58, 10.48, 18.36], [-1.93, 2.15, 18.37], [-7.58, 8.26, 29.27], [-6.87, 10.92, 28.69], [-6.52, 6.68, 26.67], [-5.81, 9.33, 26.14], [-6.58, 6.67, 23.5], [-5.94, 9.33, 22.8], [-7.55, 8.19, 20.47], [-6.97, 11.19, 20.44], [0.25, 4.01, 29.27], [0.97, 6.66, 28.69], [1.32, 2.42, 26.67], [2.03, 5.08, 26.14], [1.31, 2.45, 23.57], [1.85, 5.08, 22.71], [-0.02, 4.13, 20.36], [0.76, 6.78, 20.22], [3.82, 6.14, 29.27], [-0.45, 1.35, 28.69], [-5.09, 11.99, 26.67], [-9.37, 7.2, 26.14], [-5.18, 11.99, 23.52], [-9.4, 7.09, 22.87], [3.67, 6.24, 20.5], [-0.24, 1.35, 20.71], [-1.88, 7.2, 29.27], [-1.17, 9.85, 28.69], [-0.82, 5.61, 26.67], [-0.11, 8.27, 26.14], [-0.87, 5.61, 23.44], [-0.15, 8.22, 22.85], [-2.0, 7.83, 20.43], [-0.83, 10.5, 21.12], [1.68, 9.33, 29.27], [-2.59, 4.54, 28.69], [2.75, 7.74, 26.67], [-1.53, 2.95, 26.14], [2.67, 7.72, 23.44], [-1.7, 2.98, 22.75], [1.77, 9.55, 20.47], [-2.63, 4.95, 20.1], [-4.02, 10.39, 29.27], [-3.3, 13.04, 28.69], [-2.95, 8.8, 26.67], [-2.25, 11.46, 26.14], [-2.98, 8.76, 23.54], [-2.43, 11.55, 23.14], [-3.75, 10.31, 20.82], [-3.53, 12.89, 20.09], [-5.45, 5.07, 29.27], [-4.73, 7.73, 28.69], [-4.38, 3.49, 26.67], [-3.67, 6.14, 26.14], [-4.22, 3.5, 23.78], [-3.69, 6.1, 22.91], [-5.55, 5.09, 19.21], [-4.79, 7.77, 20.53]], "largest_force_eV_per_A": 0.046}, "notes_on_the_results": {"warnings": ["The joined cell has rearranged, moving an atom of Rh in LaRh by 1.8 Å, and another search could end elsewhere."]}, "run_times": ["structure search with the learned potential PET-MAD and D3 (152 atoms): 323 s on 16 vCPUs (AMD EPYC).", "r²SCAN+rVV10 relaxation of a slab in our DFT code, 4 runs (96 to 152 atoms): 76 to 483 s each on 16 vCPUs (AMD EPYC).", "r²SCAN+rVV10 single point of a slab in our DFT code, 2 runs (152 atoms): 213 to 245 s each on 60 vCPUs (Intel Xeon).", "r²SCAN+rVV10 single point of a slab in our DFT code, 2 runs (96 atoms): 76 to 142 s each on 16 vCPUs (Intel Xeon).", "r²SCAN+rVV10 relaxation of a slab in our DFT code (56 atoms): 76 s on 16 vCPUs (AMD EPYC).", "r²SCAN+rVV10 single point of a slab in our DFT code (56 atoms): 301 s on 16 vCPUs (Intel Xeon)."]}